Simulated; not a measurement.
{"formula": "CaAg2GeS4", "space_group": "I222", "property": "band gap", "method": {"name": "HSE06, without phonons or spin–orbit coupling, but for the values that name the coupling", "program": "dft", "known_error": "In our tests on 80 compounds of Cu or Ag, HSE06 missed the measured gap by 0.35 eV on average, and was usually too narrow."}, "notes": ["Coordinates of k are in the reciprocal axes of the conventional cell."], "values": {"band_gap_eV": 1.24, "gap_type": "indirect", "valence_top_at": "zone-boundary point k = (0, 0, 1)", "conduction_bottom_at": "Γ", "least_direct_gap_eV": 1.58, "least_direct_gap_at": "zone-boundary point k = (0, 0, 1)", "band_gap_with_spin_orbit_eV": 1.24}, "structure": {"cell": {"a": 6.842, "b": 7.147, "c": 7.164}, "sites": [["Ag", "4g", 0, 0.2914, 0], ["Ca", "2b", 0.5, 0, 0], ["Ge", "2c", 0, 0, 0.5], ["S", "8k", 0.1866, 0.1817, 0.3225]], "relaxed_in": "r²SCAN", "starting_structure": "a calculated one, made by putting other elements into a structure from the Materials Project or the Crystallography Open Database and relaxing it with the learned potential PET-OMat"}, "ground_state": {"method": "r²SCAN", "program": "dft", "energy_above_hull_meV_per_atom": 33, "band_gap_eV": 0.67, "magnetic_order": "none"}, "notes_on_the_results": {"notes": ["Spin–orbit coupling doesn't change the gap in r²SCAN on this structure, and so is taken not to change HSE06's."]}, "run_times": {"this_property": ["HSE06 single point (8 atoms, 108 k-points): 13 s on 16 vCPUs (AMD EPYC).", "r²SCAN+SOC single point with band energies (8 atoms, 108 k-points, with a search for the band edges over many further k-points): 26 s on 16 vCPUs (AMD EPYC).", "Together these used 10 vCPU-minutes.", "Of these, the runs added for a study of the band edges with spin–orbit coupling (methods run: r²SCAN+SOC) used 6.9 vCPU-minutes.", "A calculation may also rest on runs that weren't added for it."]}}